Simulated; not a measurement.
{"formula": "NaCaVCl6", "space_group": "P-31c", "property": "refractive index and optical absorption", "method": {"name": "r²SCAN+U+rVV10 by independent particles, moved to HSE06's gap, without excitons, local fields, phonons or spin–orbit coupling", "program": "dft", "known_error": "We have no test on magnets, and in our tests on 54 other crystals with direct gaps over 1.2 eV, it missed the refractive index measured below the gap by 3% on average."}, "notes": ["In a magnet one shift for all transitions is crude, and those within an ion's own shell, which colour many such crystals, are missing.", "The onsets share the error of HSE06's gap. In our tests on 44 magnetic insulators of 3d metals, HSE06 missed the measured gap, mostly an edge of absorption, by 0.7 eV on average, and was usually too wide.", "Coordinates of k are in the reciprocal axes of the conventional cell.", "The remaining notes are on the crystal's structure and ground state.", "In our tests on five chlorides and bromides, the gap in r²SCAN with a U was up to 1.5 eV too narrow.", "r²SCAN+U+rVV10 can choose the wrong magnetic order, or give one to a crystal that really has none."], "caution": "The crystal's structure or ground state is in some doubt; see the notes after the results.", "structure": {"cell": {"a": 6.613, "c": 11.656}, "sites": [["Na", "2b", 0, 0, 0], ["Ca", "2c", "1/3", "2/3", 0.25], ["V", "2d", "2/3", "1/3", 0.25], ["Cl", "12i", 0.0364, 0.3714, 0.631]], "relaxed_in": "r²SCAN+U+rVV10 (U = 1 eV on V)", "starting_structure": "a calculated one from the Alexandria database"}, "values": {"refractive_index_at_long_wavelengths": 1.75, "electronic_permittivity": 3.07, "refractive_index_at_589_nm": 1.79, "refractive_index_at_589_nm_by_polarisation": {"across c": 1.8, "along c": 1.78}, "birefringence_at_long_wavelengths": 0.017, "birefringence_at_589_nm": 0.015, "abbe_number": 25, "onset_of_direct_absorption_at_1_per_μm_eV": 3.09, "onset_above_band_gap_eV": 0.11, "onset_of_direct_absorption_at_10_per_μm_eV": 4.0, "direct_absorption_at_589_nm_per_μm": 0, "efficiency_of_an_ideal_solar_cell_0.5_μm_thick_by_direct_absorption_percent": 1.8}, "ground_state": {"method": "r²SCAN+U+rVV10", "program": "dft", "energy_above_hull_meV_per_atom": 12, "magnetic_order": "ferromagnetic", "kind_of_order_is_decided_in_this_method": false}, "notes_on_the_results": {"notes": ["Every transition is moved up by 1.45 eV, which makes the least direct gap 3.08 eV, as in HSE06. The band gap in HSE06 is 2.98 eV, and without phonons nothing is absorbed between the two.", "The transition across r²SCAN+U+rVV10's least direct gap, at a point near k = (0.4, 0, 0), is weak: its Kane energy 2|p|²/m is 0.02 eV, as a mean over polarisations (0.01 across c and 0.05 along c). That is summed over the 2 transitions within about 0.03 eV of the lowest. No transition at that point up to 3.0 eV higher has a mean Kane energy of 1 eV.", "The polarisations' onsets lie close together: their spread, from where one reaches 1 per μm to where all do, is 0.01 eV.", "Up to 10 eV, the mean ε₂, smoothed by 0.1 eV, has 5 peaks, of which the lowest in energy and the most prominent are 0.55 at 4.0 eV, 2.3 at 6.3 eV, 3.2 at 7.5 eV and 2.1 at 8.9 eV.", "Sunlight (AM1.5G) offers 2.0 mA/cm² above the band gap of 2.98 eV, of which a film 500 nm thick on a mirror, with no reflection at its front, absorbs 0.7 by direct transitions. With only the radiative loss of a perfect absorber with that gap, a film's efficiency would be 1.8%.", "The remaining notes are on the crystal's structure and ground state.", "The magnetic order is undecided, since the lowest states are too close to rank with confidence.", "The gap depends on the order: in r²SCAN+U+rVV10 and on the same k-points, another state, with opposed spins and no net moment, has a gap that is 0.12 eV wider."]}, "run_times": {"this_property": ["HSE06 single point with band energies (18 atoms, 32 k-points, bands at 1 k-point, spin-polarised): 56 s on 16 vCPUs (Intel Xeon).", "r²SCAN+U+rVV10 single point with independent-particle optics (18 atoms, 144 k-points, 177 bands, k·p interpolation between the k-points, spin-polarised): 37 s on 16 vCPUs (AMD EPYC).", "r²SCAN+U+rVV10 single point with independent-particle optics (18 atoms, 144 k-points, 1 k-point for the optics, 52 empty bands, spin-polarised): 25 s on 16 vCPUs (AMD EPYC).", "Together these used 31 vCPU-minutes."]}}